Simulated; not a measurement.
{"material": "amorphous Ti₃₉Ta₃₇Zr₂₄ oxide", "nominal_atomic_percent": {"O": 68.6, "Ta": 11.62, "Ti": 12.24, "Zr": 7.54}, "how_its_cells_were_made": "The learned potential PET-MAD-S 1.6 cooled 6 melts of about 102 atoms (starting temperature 4000 to 4400 K) at 87 to 97 K/ps, with its pressure corrected to DFT's, to 45% of their starting temperature, and then to 300 K in a few ps. VASP, in r²SCAN+rVV10 without spin, then relaxed each glass's atoms and volume at 0 K. Springs kept the hot anions from pairing. So fast a quench leaves more disorder than a real glass has, and the composition may really crystallise or unmix.", "cells": 6, "density": {"method": "The volume that VASP's r²SCAN+rVV10 gave after the learned potential's quench.", "known_error": "It was 4% from the measured density (root mean square) in 45 oxide glasses and dense films.", "g_per_cm3": 5.93}, "thermal_conductivity": {"method": "Calculated by the harmonic theory of Allen and Feldman, in r²SCAN+rVV10 without spin, by our plane-wave PAW DFT code. That relaxed each cell's atoms again at its volume, to 0.003 eV/Å, and found its force constants by perturbation theory, at 500 eV and Γ. They were interpolated to 4×4×4 wavevectors, with the long-ranged forces of the Born charges. A mode's diffusivity sums its couplings to the others by the heat flux, and we gave that sum's delta function a Gaussian's standard deviation of 1.1 to 1.2 meV, which is four spacings of the lower half of the modes. The modes have Bose–Einstein statistics, and the structure is frozen at every temperature. Anharmonicity, the long free paths of sound waves, any electrons' heat and a film's interfaces are left out.", "known_error": "It usually reads low, and it failed its check on films. For about 55 bulk oxide glasses at room temperature, it gave a median 0.8 of the measured value, and 0.65 to 1.1 for eight in ten. About a quarter of those were measured as diffusivities, which we multiplied by our own heat capacities. For 19 oxide and nitride films the median was 0.8 too, but that range was 0.5 to 1.6, and it predicted the changes between one laboratory's films no better than assuming none. In–Zn and In–Ga–Zn oxides read 0.45 to 0.75, and no oxide of Hf or Zr could be checked. Other temperatures are nearly unchecked, and the cold values can be much lower still, as Si₃N₄'s was at 100 K.", "numerical_tests": "In tests on three to fourteen oxide cells each, other k-points, a higher cutoff or HSE06 moved the value at 300 K by under 2%. Twice the atoms moved Al₂O₃'s by 2%, and SiO₂'s by −1 ± 8%. VASP's force constants, with our own sum, agreed within 3% in two cells.", "at_300_k_w_per_m_k": 0.86, "its_standard_error_over_the_cells": 0.03, "by_cell_at_300_k_w_per_m_k": {"1": 0.913, "2": 0.798, "3": 0.844, "4": 0.951, "5": 0.797, "6": 0.856}, "thermal_diffusivity_at_300_k_mm2_per_s": 0.355, "by_temperature_w_per_m_k": {"100 K": 0.402, "150 K": 0.572, "200 K": 0.699, "250 K": 0.792, "300 K": 0.86, "400 K": 0.947, "500 K": 0.997, "600 K": 1.03}}, "minimum_thermal_conductivity": {"method": "Cahill and Pohl's formula, for comparison, with the speeds of sound from Voigt's averages of VASP's r²SCAN+rVV10 elastic constants. For those a learned potential proposed how the ions follow a strain.", "known_error": "For about 75 oxides and nitrides, the value at 300 K was a median 1.0 times the measured one, and 0.7 to 1.6 for eight in ten. Such cells' Young's moduli average about a fifth under the measured ones, so the speeds are probably a tenth low.", "longitudinal_and_transverse_speeds_km_per_s": [4.91, 2.61], "at_300_k_w_per_m_k": 0.93, "at_high_temperature_w_per_m_k": 1.0}, "thermodynamics": {"method": "Our harmonic sums over the same r²SCAN+rVV10 modes of our DFT code, at constant volume.", "known_error": "They weren't checked against measurements. They leave out anharmonicity, expansion, the glass transition and the configurational entropy.", "heat_capacity_j_per_g_k": {"100 K": 0.161, "150 K": 0.248, "200 K": 0.318, "250 K": 0.37, "300 K": 0.409, "400 K": 0.46, "500 K": 0.489, "600 K": 0.507}, "vibrational_entropy_at_300_k_j_per_k_and_mole_of_atoms": 18.7, "zero_point_energy_mev_per_atom": 72.3}, "vibrations": {"method": "Our sums over the same harmonic r²SCAN+rVV10 modes and Allen–Feldman diffusivities of our DFT code, with the cells pooled. A participation ratio is 1 where all atoms share a mode's energy equally.", "known_error": "They weren't checked against measurements. In four cells of various glasses, VASP's wavenumbers agreed within about 5 cm⁻¹ (root mean square). So small a cell describes the lowest band poorly, and overstates a localised mode's participation ratio.", "columns": ["per cent of the modes", "their mean diffusivity in mm²/s", "per cent of the conductivity at 300 K", "their mean participation ratio at Γ", "per cent of the infrared intensity at Γ, by the Born charges of every cell"], "by_wavenumber_per_cm": {"0 to 100": [8.0, 0.583, 17.7, 0.22, 0.7], "100 to 200": [16.4, 0.394, 23.7, 0.36, 4.4], "200 to 300": [17.1, 0.349, 20.2, 0.42, 14.0], "300 to 400": [15.0, 0.309, 14.2, 0.41, 18.6], "400 to 500": [13.6, 0.278, 10.0, 0.36, 19.2], "500 to 600": [10.6, 0.265, 6.3, 0.3, 17.9], "600 to 700": [8.3, 0.271, 4.1, 0.25, 14.5], "700 to 800": [4.5, 0.299, 1.9, 0.24, 5.6], "800 to 900": [4.5, 0.312, 1.6, 0.2, 3.9], "900 to 1000": [1.9, 0.164, 0.3, 0.09, 1.2], "1000 to 1100": [0.1, 0.039, 0.0, 0.06, 0.0]}}, "dielectric_response": {"method": "Perturbation theory in r²SCAN+rVV10 by our DFT code, on a shifted 2×2×2 mesh, with the ions' part from the harmonic modes at Γ. One soft mode can dominate that part in a cell, so these are medians over every cell.", "known_error": "These weren't themselves checked against measurements. In 356 oxide cells both constants were a median 2% above those of a method in VASP, whose static constant erred by about 25% against measured oxides. That one was 1.6 to 1.8 times too high for five of nine films with much La or Zr, and only 0.4 to 0.6 of the four highest measured constants, those of Nb₂O₅, SrTa₂O₆, LaLuO₃ and a bismuth borate.", "electronic_dielectric_constant": 4.8, "static_dielectric_constant": 24.6, "mean_born_charges_e": {"O": -2.57, "Ta": 6.27, "Ti": 5.03, "Zr": 5.45}}, "run_times": ["r²SCAN+rVV10 relaxation, perturbation theory with a field and Allen–Feldman sums in our DFT code, 6 runs (102 atoms): 512 to 643 s each on 16 vCPUs (AMD EPYC)."]}